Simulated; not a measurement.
{"formula": "SrNiPdSi2", "space_group": "I-4m2", "property": "Bader charges", "method": {"name": "r²SCAN, with Bader's analysis of the density", "program": "our DFT code", "known_error": "In our tests on over 100 crystals, our DFT code's and VASP's mean charges of an element differed by 0.01 e in the median, and by about 0.3 e at most, in perchlorates, where our DFT code's match a calculation with all the electrons."}, "notes": ["A Bader charge is not an oxidation state: in a salt it's usually smaller, and in an alloy it also counts how the atoms share the space.", "Our own script averages the atoms' charges, and gives any maximum of the density on a bond between two like atoms of a non-metal or metalloid to those atoms.", "Electrons between the atoms, as in an electride, count as an atom's unless the density has a maximum there."], "values": {"mean_charges_e": {"Sr": 1.37, "Ni": -0.35, "Pd": -0.95, "Si": -0.04}, "mean_basin_volumes_Å3": {"Sr": 17.0, "Ni": 15.2, "Pd": 20.2, "Si": 17.7}}, "structure": {"cell": {"a": 4.195, "c": 9.989}, "sites": [["Sr", "2a", 0, 0, 0], ["Ni", "2c", 0, 0.5, 0.25], ["Pd", "2d", 0, 0.5, 0.75], ["Si", "4e", 0, 0, 0.3671]], "relaxed_in": "r²SCAN", "starting_structure": "a calculated one from the Alexandria database"}, "ground_state": {"method": "r²SCAN", "program": "our DFT code", "energy_above_hull_meV_per_atom": 53, "magnetic_order": "none"}, "run_times": {"this_property": ["Our DFT code, r²SCAN single point with Bader charges (5 atoms, 972 k-points): 15 s on 4 vCPUs (AMD EPYC)."]}}